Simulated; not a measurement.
{"series": "ZrO2 with n uncompensated anion vacancies, in a cell of 32 formula units, as a (111) film at 0% strain", "what_changes": "the number n", "about": "These values are gathered from the members' own records, and the series may have further members that aren't given here. A pair of members is compared in the methods that have both. The methods disagree on it if two put it in opposite orders, each by more than any stated margin, and it's otherwise too close to tell if one is within that margin. Signs are counted likewise. A percentage is null where the mean size is within the margin. Agreement between methods doesn't show that they're right.", "quantities": [{"quantity": "the monoclinic (P2₁/c) phase's energy over that of the polar phase in the film's named orientation, in meV per formula unit", "methods_and_checks": ["DFT, from structures that the learned potential PET-MAD proposed. Each semilocal functional has its own relaxations, and any other method is a single point on those of r²SCAN+rVV10. A film is a bulk cell, strained from its own composition's stress-free polar phase. This phase takes its lowest orientation on that plane in r²SCAN+rVV10, while the polar one that it's set against isn't turned. The other methods mostly keep that orientation, which needn't be their lowest. The nearest checks against measurements follow, for r²SCAN+rVV10. The tetragonal phase's energy over the monoclinic's at 0 K, against the heats of that change in hot HfO2 and ZrO2: 28% too high on 2 values (mark 30%); the change is 98% off. This missed our marks. Whether the dopants with which one lab found a high remanent polarisation (Y, La, Sr, Ba, Nd, Sm and Er) favour polar over monoclinic HfO2, at 6.25%, more than those with a low one (Al, Ga, In, Mg, Co and Ni): 42 of 42 pairs go the right way. This met our marks. The order within either group wasn't tested. Which way HfO2's phases move with more Y, Sr, Ba, Mg or Ce, against experiment: 5 of 6 go the right way. This met our marks. The wrong one is Mg's."], "members": [{"member": "n = 0 (Zr32O64)", "note": "Its own record lists a doubt. The cell that is listed as the monoclinic phase is strongly distorted, and lies 37% of the way to the tetragonal phase.", "r²SCAN": 27.6, "PBEsol": 36.7, "LDA": 58.0, "HSE06": 16.1}, {"member": "n = 1 (Zr32O63)", "note": "Its own record lists a doubt. The cell that is listed as the monoclinic phase is strongly distorted, and lies 39% of the way to the tetragonal phase.", "r²SCAN": 32.2, "PBEsol": 41.1, "LDA": 61.5, "HSE06": 20.4}, {"member": "n = 2 (Zr32O62)", "note": "Its own record lists a doubt. The cell that is listed as the monoclinic phase is strongly distorted, and lies 44% of the way to the tetragonal phase. In LDA, the monoclinic phase relaxed to a structure nearer to the tetragonal phase.", "r²SCAN": 32.7, "PBEsol": 40.9, "HSE06": 23.5}]}, {"quantity": "the tetragonal (P4₂/nmc) phase's energy over that of the polar phase in the film's named orientation, in meV per formula unit", "methods_and_checks": ["DFT, from structures that the learned potential PET-MAD proposed. Each semilocal functional has its own relaxations, and any other method is a single point on those of r²SCAN+rVV10. A film is a bulk cell, strained from its own composition's stress-free polar phase. This phase takes its lowest orientation on that plane in r²SCAN+rVV10, while the polar one that it's set against isn't turned. The other methods mostly keep that orientation, which needn't be their lowest. The nearest checks against measurements follow, for r²SCAN+rVV10. The tetragonal phase's energy over the monoclinic's at 0 K, against the heats of that change in hot HfO2 and ZrO2: 28% too high on 2 values (mark 30%); the change is 98% off. This missed our marks. Whether the dopants with which one lab found a high remanent polarisation (Y, La, Sr, Ba, Nd, Sm and Er) favour polar over monoclinic HfO2, at 6.25%, more than those with a low one (Al, Ga, In, Mg, Co and Ni): 42 of 42 pairs go the right way. This met our marks. The order within either group wasn't tested. Which way HfO2's phases move with more Y, Sr, Ba, Mg or Ce, against experiment: 5 of 6 go the right way. This met our marks. The wrong one is Mg's."], "members": [{"member": "n = 0 (Zr32O64)", "r²SCAN+rVV10": 27.8, "r²SCAN": 31.0, "PBEsol": 27.1, "LDA": 12.6, "HSE06": 32.5}, {"member": "n = 1 (Zr32O63)", "r²SCAN+rVV10": 24.8, "r²SCAN": 28.2, "PBEsol": 25.2, "LDA": 10.5, "HSE06": 29.4}, {"member": "n = 2 (Zr32O62)", "r²SCAN+rVV10": 19.8, "r²SCAN": 23.2, "PBEsol": 21.3, "LDA": 6.0, "HSE06": 24.2}], "agreement": {"margin": 2.0, "all methods": {"on_each_member's_sign": {"agree": 3, "disagree": 0}, "on_each_pair's_order": {"agree": 2, "disagree": 0, "too_close_to_tell": 1}}, "r²SCAN against r²SCAN+rVV10": {"on_each_member's_sign": {"agree": 3, "disagree": 0}, "on_each_pair's_order": {"agree": 3, "disagree": 0}, "mean_difference": 3.33, "mean_absolute_difference_as_percent_of_the_mean_size": 13.8, "mean_absolute_difference_in_changes_between_members_as_percent_of_their_mean_size": 2.5}, "PBEsol against r²SCAN+rVV10": {"on_each_member's_sign": {"agree": 3, "disagree": 0}, "on_each_pair's_order": {"agree": 2, "disagree": 0, "too_close_to_tell": 1}, "mean_difference": 0.4, "mean_absolute_difference_as_percent_of_the_mean_size": 3.6, "mean_absolute_difference_in_changes_between_members_as_percent_of_their_mean_size": 27.5}, "LDA against r²SCAN+rVV10": {"on_each_member's_sign": {"agree": 3, "disagree": 0}, "on_each_pair's_order": {"agree": 3, "disagree": 0}, "mean_difference": -14.4, "mean_absolute_difference_as_percent_of_the_mean_size": 59.8, "mean_absolute_difference_in_changes_between_members_as_percent_of_their_mean_size": 17.5}, "HSE06 against r²SCAN+rVV10": {"on_each_member's_sign": {"agree": 3, "disagree": 0}, "on_each_pair's_order": {"agree": 3, "disagree": 0}, "mean_difference": 4.57, "mean_absolute_difference_as_percent_of_the_mean_size": 18.9, "mean_absolute_difference_in_changes_between_members_as_percent_of_their_mean_size": 3.8}}}, {"quantity": "the best-oriented polar phase's energy over that of the polar phase in the film's named orientation, in meV per formula unit", "methods_and_checks": ["DFT, from structures that the learned potential PET-MAD proposed. Each semilocal functional has its own relaxations, and any other method is a single point on those of r²SCAN+rVV10. A film is a bulk cell, strained from its own composition's stress-free polar phase. This phase takes its lowest orientation on that plane in r²SCAN+rVV10, while the polar one that it's set against isn't turned. The other methods mostly keep that orientation, which needn't be their lowest. The nearest checks against measurements follow, for r²SCAN+rVV10. The tetragonal phase's energy over the monoclinic's at 0 K, against the heats of that change in hot HfO2 and ZrO2: 28% too high on 2 values (mark 30%); the change is 98% off. This missed our marks. Whether the dopants with which one lab found a high remanent polarisation (Y, La, Sr, Ba, Nd, Sm and Er) favour polar over monoclinic HfO2, at 6.25%, more than those with a low one (Al, Ga, In, Mg, Co and Ni): 42 of 42 pairs go the right way. This met our marks. The order within either group wasn't tested. Which way HfO2's phases move with more Y, Sr, Ba, Mg or Ce, against experiment: 5 of 6 go the right way. This met our marks. The wrong one is Mg's."], "members": [{"member": "n = 0 (Zr32O64)", "r²SCAN+rVV10": 0.0, "r²SCAN": 0.0, "PBEsol": 0.0, "LDA": 0.0, "HSE06": 0.0}, {"member": "n = 1 (Zr32O63)", "r²SCAN+rVV10": 0.0, "r²SCAN": 0.0, "PBEsol": 0.0, "LDA": 0.0, "HSE06": 0.0}, {"member": "n = 2 (Zr32O62)", "r²SCAN+rVV10": 0.0, "r²SCAN": 0.0, "PBEsol": 0.0, "LDA": 0.1, "HSE06": 0.0}], "agreement": {"margin": 2.0, "all methods": {"on_each_member's_sign": {"agree": 0, "disagree": 0, "too_close_to_tell": 3}, "on_each_pair's_order": {"agree": 0, "disagree": 0, "too_close_to_tell": 3}}, "r²SCAN against r²SCAN+rVV10": {"on_each_member's_sign": {"agree": 0, "disagree": 0, "too_close_to_tell": 3}, "on_each_pair's_order": {"agree": 0, "disagree": 0, "too_close_to_tell": 3}, "mean_difference": 0.0, "mean_absolute_difference_as_percent_of_the_mean_size": null, "mean_absolute_difference_in_changes_between_members_as_percent_of_their_mean_size": null}, "PBEsol against r²SCAN+rVV10": {"on_each_member's_sign": {"agree": 0, "disagree": 0, "too_close_to_tell": 3}, "on_each_pair's_order": {"agree": 0, "disagree": 0, "too_close_to_tell": 3}, "mean_difference": 0.0, "mean_absolute_difference_as_percent_of_the_mean_size": null, "mean_absolute_difference_in_changes_between_members_as_percent_of_their_mean_size": null}, "LDA against r²SCAN+rVV10": {"on_each_member's_sign": {"agree": 0, "disagree": 0, "too_close_to_tell": 3}, "on_each_pair's_order": {"agree": 0, "disagree": 0, "too_close_to_tell": 3}, "mean_difference": 0.0333, "mean_absolute_difference_as_percent_of_the_mean_size": null, "mean_absolute_difference_in_changes_between_members_as_percent_of_their_mean_size": null}, "HSE06 against r²SCAN+rVV10": {"on_each_member's_sign": {"agree": 0, "disagree": 0, "too_close_to_tell": 3}, "on_each_pair's_order": {"agree": 0, "disagree": 0, "too_close_to_tell": 3}, "mean_difference": 0.0, "mean_absolute_difference_as_percent_of_the_mean_size": null, "mean_absolute_difference_in_changes_between_members_as_percent_of_their_mean_size": null}}}, {"quantity": "the polar phase's gap, in eV", "methods_and_checks": ["DFT, from structures that the learned potential PET-MAD proposed. Each semilocal functional has its own relaxations, and any other method is a single point on those of r²SCAN+rVV10. A film is a bulk cell, strained from its own composition's stress-free polar phase. The gap counts a defect's level. The nearest checks against measurements follow. The HSE06 gap, against a film of Hf0.5Zr0.5O2: 6% too high on 1 value (mark 10%). This met our marks."], "members": [{"member": "n = 0 (Zr32O64)", "r²SCAN+rVV10": 4.4, "r²SCAN": 4.4, "PBEsol": 3.87, "LDA": 3.9, "HSE06": 5.52}, {"member": "n = 1 (Zr32O63)", "r²SCAN+rVV10": 1.69, "r²SCAN": 1.67, "PBEsol": 1.35, "LDA": 1.32, "HSE06": 2.32}, {"member": "n = 2 (Zr32O62)", "r²SCAN+rVV10": 1.6, "r²SCAN": 1.58, "PBEsol": 1.28, "LDA": 1.25, "HSE06": 2.22}], "agreement": {"margin": 0.03, "all methods": {"on_each_member's_sign": {"agree": 3, "disagree": 0}, "on_each_pair's_order": {"agree": 3, "disagree": 0}}, "r²SCAN against r²SCAN+rVV10": {"on_each_member's_sign": {"agree": 3, "disagree": 0}, "on_each_pair's_order": {"agree": 3, "disagree": 0}, "mean_difference": -0.0133, "mean_absolute_difference_as_percent_of_the_mean_size": 0.5, "mean_absolute_difference_in_changes_between_members_as_percent_of_their_mean_size": 0.7}, "PBEsol against r²SCAN+rVV10": {"on_each_member's_sign": {"agree": 3, "disagree": 0}, "on_each_pair's_order": {"agree": 3, "disagree": 0}, "mean_difference": -0.397, "mean_absolute_difference_as_percent_of_the_mean_size": 15.5, "mean_absolute_difference_in_changes_between_members_as_percent_of_their_mean_size": 7.5}, "LDA against r²SCAN+rVV10": {"on_each_member's_sign": {"agree": 3, "disagree": 0}, "on_each_pair's_order": {"agree": 3, "disagree": 0}, "mean_difference": -0.407, "mean_absolute_difference_as_percent_of_the_mean_size": 15.9, "mean_absolute_difference_in_changes_between_members_as_percent_of_their_mean_size": 5.4}, "HSE06 against r²SCAN+rVV10": {"on_each_member's_sign": {"agree": 3, "disagree": 0}, "on_each_pair's_order": {"agree": 3, "disagree": 0}, "mean_difference": 0.79, "mean_absolute_difference_as_percent_of_the_mean_size": 30.8, "mean_absolute_difference_in_changes_between_members_as_percent_of_their_mean_size": 17.9}}}, {"quantity": "the barrier to uniform reversal by the tetragonal structure, in meV per formula unit", "methods_and_checks": ["DFT, from structures that the learned potential PET-MAD proposed. Each semilocal functional has its own relaxations, and any other method is a single point on those of r²SCAN+rVV10. A film is a bulk cell, strained from its own composition's stress-free polar phase. A barrier is its top over the starting state, so it leaves out the larger climb from any lower structure on the way. Barriers have no measured values. The nearest checks against measurements follow, for r²SCAN+rVV10. The steepest slope of a uniform reversal's energy against its polarisation, on the route where it's least, against the coercive fields along c of (111) HfO2 films with Ce, Y or Zr: 7.7 times as large on 5 values (mark 50%). This missed our marks. Films switch by nuclei and moving walls."], "members": [{"member": "n = 0 (Zr32O64)", "r²SCAN+rVV10": 42.7, "r²SCAN": 41.2, "PBEsol": 42.0, "LDA": 39.8, "HSE06": 41.2}, {"member": "n = 1 (Zr32O63)", "r²SCAN+rVV10": 41.5, "r²SCAN": 39.9, "PBEsol": 41.7, "LDA": 39.4, "HSE06": 39.3}, {"member": "n = 2 (Zr32O62)", "r²SCAN+rVV10": 44.8, "r²SCAN": 42.7, "PBEsol": 45.5, "LDA": 43.7, "HSE06": 41.8}], "agreement": {"margin": 2.0, "all methods": {"on_each_member's_sign": {"agree": 3, "disagree": 0}, "on_each_pair's_order": {"agree": 1, "disagree": 0, "too_close_to_tell": 2}}, "r²SCAN against r²SCAN+rVV10": {"on_each_member's_sign": {"agree": 3, "disagree": 0}, "on_each_pair's_order": {"agree": 1, "disagree": 0, "too_close_to_tell": 2}, "mean_difference": -1.73, "mean_absolute_difference_as_percent_of_the_mean_size": 4.0, "mean_absolute_difference_in_changes_between_members_as_percent_of_their_mean_size": 18.2}, "PBEsol against r²SCAN+rVV10": {"on_each_member's_sign": {"agree": 3, "disagree": 0}, "on_each_pair's_order": {"agree": 2, "disagree": 0, "too_close_to_tell": 1}, "mean_difference": 0.0667, "mean_absolute_difference_as_percent_of_the_mean_size": 1.2, "mean_absolute_difference_in_changes_between_members_as_percent_of_their_mean_size": 42.4}, "LDA against r²SCAN+rVV10": {"on_each_member's_sign": {"agree": 3, "disagree": 0}, "on_each_pair's_order": {"agree": 2, "disagree": 0, "too_close_to_tell": 1}, "mean_difference": -2.03, "mean_absolute_difference_as_percent_of_the_mean_size": 4.7, "mean_absolute_difference_in_changes_between_members_as_percent_of_their_mean_size": 54.5}, "HSE06 against r²SCAN+rVV10": {"on_each_member's_sign": {"agree": 3, "disagree": 0}, "on_each_pair's_order": {"agree": 1, "disagree": 0, "too_close_to_tell": 2}, "mean_difference": -2.23, "mean_absolute_difference_as_percent_of_the_mean_size": 5.2, "mean_absolute_difference_in_changes_between_members_as_percent_of_their_mean_size": 45.5}}}, {"quantity": "the barrier to uniform reversal across the cation planes, in meV per formula unit", "methods_and_checks": ["DFT, from structures that the learned potential PET-MAD proposed. Each semilocal functional has its own relaxations, and any other method is a single point on those of r²SCAN+rVV10. A film is a bulk cell, strained from its own composition's stress-free polar phase. A barrier is its top over the starting state, so it leaves out the larger climb from any lower structure on the way. Barriers have no measured values. The nearest checks against measurements follow, for r²SCAN+rVV10. The steepest slope of a uniform reversal's energy against its polarisation, on the route where it's least, against the coercive fields along c of (111) HfO2 films with Ce, Y or Zr: 7.7 times as large on 5 values (mark 50%). This missed our marks. Films switch by nuclei and moving walls."], "members": [{"member": "n = 0 (Zr32O64)", "r²SCAN+rVV10": 133.0, "r²SCAN": 145.4, "PBEsol": 138.3, "LDA": 137.2, "HSE06": 166.5}, {"member": "n = 1 (Zr32O63)", "r²SCAN+rVV10": 125.1, "r²SCAN": 138.4, "PBEsol": 129.1, "LDA": 125.7, "HSE06": 159.5}, {"member": "n = 2 (Zr32O62)", "r²SCAN+rVV10": 117.3, "r²SCAN": 131.5, "PBEsol": 120.2, "LDA": 114.4, "HSE06": 152.6}], "agreement": {"margin": 2.0, "all methods": {"on_each_member's_sign": {"agree": 3, "disagree": 0}, "on_each_pair's_order": {"agree": 3, "disagree": 0}}, "r²SCAN against r²SCAN+rVV10": {"on_each_member's_sign": {"agree": 3, "disagree": 0}, "on_each_pair's_order": {"agree": 3, "disagree": 0}, "mean_difference": 13.3, "mean_absolute_difference_as_percent_of_the_mean_size": 10.6, "mean_absolute_difference_in_changes_between_members_as_percent_of_their_mean_size": 11.5}, "PBEsol against r²SCAN+rVV10": {"on_each_member's_sign": {"agree": 3, "disagree": 0}, "on_each_pair's_order": {"agree": 3, "disagree": 0}, "mean_difference": 4.07, "mean_absolute_difference_as_percent_of_the_mean_size": 3.2, "mean_absolute_difference_in_changes_between_members_as_percent_of_their_mean_size": 15.3}, "LDA against r²SCAN+rVV10": {"on_each_member's_sign": {"agree": 3, "disagree": 0}, "on_each_pair's_order": {"agree": 3, "disagree": 0}, "mean_difference": 0.633, "mean_absolute_difference_as_percent_of_the_mean_size": 2.1, "mean_absolute_difference_in_changes_between_members_as_percent_of_their_mean_size": 45.2}, "HSE06 against r²SCAN+rVV10": {"on_each_member's_sign": {"agree": 3, "disagree": 0}, "on_each_pair's_order": {"agree": 3, "disagree": 0}, "mean_difference": 34.4, "mean_absolute_difference_as_percent_of_the_mean_size": 27.5, "mean_absolute_difference_in_changes_between_members_as_percent_of_their_mean_size": 11.5}}}, {"quantity": "the barrier on the lowest free path found, in meV per formula unit", "methods_and_checks": ["DFT, from structures that the learned potential PET-MAD proposed. Each semilocal functional has its own relaxations, and any other method is a single point on those of r²SCAN+rVV10. A film is a bulk cell, strained from its own composition's stress-free polar phase. A barrier is its top over the starting state, so it leaves out the larger climb from any lower structure on the way. On a free path the rows of atoms needn't reverse in step, so its barrier depends on the cell's size. The main method is r²SCAN+rVV10. The other methods have only the saddle that is highest in the main one. Barriers have no measured values. The nearest checks against measurements follow, for r²SCAN+rVV10. The steepest slope of a uniform reversal's energy against its polarisation, on the route where it's least, against the coercive fields along c of (111) HfO2 films with Ce, Y or Zr: 7.7 times as large on 5 values (mark 50%). This missed our marks. Films switch by nuclei and moving walls."], "members": [{"member": "n = 0 (Zr32O64)", "r²SCAN+rVV10": 42.4, "r²SCAN": 41.0, "PBEsol": 41.7, "LDA": 39.4, "HSE06": 40.9}, {"member": "n = 1 (Zr32O63)", "note": "Its own record lists a doubt. In PBEsol and LDA no saddle was found near the free path's top, so it has no value there.", "r²SCAN+rVV10": 40.1, "r²SCAN": 38.8, "HSE06": 38.5}, {"member": "n = 2 (Zr32O62)", "r²SCAN+rVV10": 43.2, "r²SCAN": 41.4, "PBEsol": 43.6, "LDA": 41.6, "HSE06": 40.8}], "agreement": {"margin": 2.0, "all methods": {"on_each_member's_sign": {"agree": 3, "disagree": 0}, "on_each_pair's_order": {"agree": 2, "disagree": 0, "too_close_to_tell": 1}}, "r²SCAN against r²SCAN+rVV10": {"on_each_member's_sign": {"agree": 3, "disagree": 0}, "on_each_pair's_order": {"agree": 2, "disagree": 0, "too_close_to_tell": 1}, "mean_difference": -1.5, "mean_absolute_difference_as_percent_of_the_mean_size": 3.6, "mean_absolute_difference_in_changes_between_members_as_percent_of_their_mean_size": 16.1}, "HSE06 against r²SCAN+rVV10": {"on_each_member's_sign": {"agree": 3, "disagree": 0}, "on_each_pair's_order": {"agree": 2, "disagree": 0, "too_close_to_tell": 1}, "mean_difference": -1.83, "mean_absolute_difference_as_percent_of_the_mean_size": 4.4, "mean_absolute_difference_in_changes_between_members_as_percent_of_their_mean_size": 29.0}, "PBEsol against r²SCAN+rVV10": {"on_each_member's_sign": {"agree": 2, "disagree": 0}, "on_each_pair's_order": {"agree": 0, "disagree": 0, "too_close_to_tell": 1}, "mean_difference": -0.15, "mean_absolute_difference_as_percent_of_the_mean_size": 1.3, "mean_absolute_difference_in_changes_between_members_as_percent_of_their_mean_size": null}, "LDA against r²SCAN+rVV10": {"on_each_member's_sign": {"agree": 2, "disagree": 0}, "on_each_pair's_order": {"agree": 0, "disagree": 0, "too_close_to_tell": 1}, "mean_difference": -2.3, "mean_absolute_difference_as_percent_of_the_mean_size": 5.4, "mean_absolute_difference_in_changes_between_members_as_percent_of_their_mean_size": null}}}, {"quantity": "the polarisation that reverses by the tetragonal structure, in μC/cm²", "methods_and_checks": ["DFT, from structures that the learned potential PET-MAD proposed. Each semilocal functional has its own relaxations, and any other method is a single point on those of r²SCAN+rVV10. A film is a bulk cell, strained from its own composition's stress-free polar phase. The nearest checks against measurements follow, for r²SCAN+rVV10. The polarisation by the tetragonal route, against spontaneous ones inferred from Y-doped HfO2 films: 12% off on 3 values (mark 20%). This met our marks. That polarisation, against √3 times the remanent one of (111) HfO2 films with Ce, Y or Zr: 2.1 times as large on 5 values (mark 20%); the changes are 46% off; 2 of 2 go the right way. This missed our marks. A remanent value counts only the part of a film that is polar and switches."], "members": [{"member": "n = 0 (Zr32O64)", "r²SCAN+rVV10": 53.7, "r²SCAN": 51.7, "PBEsol": 54.5, "LDA": 56.4}, {"member": "n = 1 (Zr32O63)", "r²SCAN+rVV10": 54.6, "r²SCAN": 52.4, "PBEsol": 55.4, "LDA": 57.6}, {"member": "n = 2 (Zr32O62)", "r²SCAN+rVV10": 55.8, "r²SCAN": 53.7, "PBEsol": 56.9, "LDA": 58.9}], "agreement": {"margin": 0.3, "all methods": {"on_each_member's_sign": {"agree": 3, "disagree": 0}, "on_each_pair's_order": {"agree": 3, "disagree": 0}}, "r²SCAN against r²SCAN+rVV10": {"on_each_member's_sign": {"agree": 3, "disagree": 0}, "on_each_pair's_order": {"agree": 3, "disagree": 0}, "mean_difference": -2.1, "mean_absolute_difference_as_percent_of_the_mean_size": 3.8, "mean_absolute_difference_in_changes_between_members_as_percent_of_their_mean_size": 9.5}, "PBEsol against r²SCAN+rVV10": {"on_each_member's_sign": {"agree": 3, "disagree": 0}, "on_each_pair's_order": {"agree": 3, "disagree": 0}, "mean_difference": 0.9, "mean_absolute_difference_as_percent_of_the_mean_size": 1.6, "mean_absolute_difference_in_changes_between_members_as_percent_of_their_mean_size": 14.3}, "LDA against r²SCAN+rVV10": {"on_each_member's_sign": {"agree": 3, "disagree": 0}, "on_each_pair's_order": {"agree": 3, "disagree": 0}, "mean_difference": 2.93, "mean_absolute_difference_as_percent_of_the_mean_size": 5.4, "mean_absolute_difference_in_changes_between_members_as_percent_of_their_mean_size": 19.0}}}, {"quantity": "the polarisation that reverses across the cation planes, in μC/cm²", "methods_and_checks": ["DFT, from structures that the learned potential PET-MAD proposed. Each semilocal functional has its own relaxations, and any other method is a single point on those of r²SCAN+rVV10. A film is a bulk cell, strained from its own composition's stress-free polar phase. The nearest checks against measurements follow, for r²SCAN+rVV10. The polarisation by the tetragonal route, against spontaneous ones inferred from Y-doped HfO2 films: 12% off on 3 values (mark 20%). This met our marks. That polarisation, against √3 times the remanent one of (111) HfO2 films with Ce, Y or Zr: 2.1 times as large on 5 values (mark 20%); the changes are 46% off; 2 of 2 go the right way. This missed our marks. A remanent value counts only the part of a film that is polar and switches."], "members": [{"member": "n = 0 (Zr32O64)", "r²SCAN+rVV10": 66.4, "r²SCAN": 67.8, "PBEsol": 66.2, "LDA": 66.1}, {"member": "n = 1 (Zr32O63)", "r²SCAN+rVV10": 65.4, "r²SCAN": 67.1, "PBEsol": 65.2, "LDA": 64.9}, {"member": "n = 2 (Zr32O62)", "r²SCAN+rVV10": 64.4, "r²SCAN": 65.9, "PBEsol": 64.1, "LDA": 63.6}], "agreement": {"margin": 0.3, "all methods": {"on_each_member's_sign": {"agree": 3, "disagree": 0}, "on_each_pair's_order": {"agree": 3, "disagree": 0}}, "r²SCAN against r²SCAN+rVV10": {"on_each_member's_sign": {"agree": 3, "disagree": 0}, "on_each_pair's_order": {"agree": 3, "disagree": 0}, "mean_difference": 1.53, "mean_absolute_difference_as_percent_of_the_mean_size": 2.3, "mean_absolute_difference_in_changes_between_members_as_percent_of_their_mean_size": 15.0}, "PBEsol against r²SCAN+rVV10": {"on_each_member's_sign": {"agree": 3, "disagree": 0}, "on_each_pair's_order": {"agree": 3, "disagree": 0}, "mean_difference": -0.233, "mean_absolute_difference_as_percent_of_the_mean_size": 0.4, "mean_absolute_difference_in_changes_between_members_as_percent_of_their_mean_size": 5.0}, "LDA against r²SCAN+rVV10": {"on_each_member's_sign": {"agree": 3, "disagree": 0}, "on_each_pair's_order": {"agree": 3, "disagree": 0}, "mean_difference": -0.533, "mean_absolute_difference_as_percent_of_the_mean_size": 0.8, "mean_absolute_difference_in_changes_between_members_as_percent_of_their_mean_size": 25.0}}}]}